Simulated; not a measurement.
{"formula": "Sb3AsS6", "space_group": "Pmc2_1", "property": "spin–orbit splittings at the band edges", "method": {"name": "r²SCAN with spin–orbit coupling", "program": "dft", "known_error": "In our tests on 11 semiconductors with no atom heavier than tellurium, r²SCAN's split-off energies were typically 5% under the measured ones (in Carrier and Wei, arXiv:cond-mat/0403409), while its gaps are usually too narrow, and its spin splittings have had only one test against measurement (Sakano et al., arXiv:1205.3005)."}, "notes": ["The bands, and so the gap, were made self-consistent with spin–orbit coupling, with no atom moved.", "Coordinates of k are in the reciprocal axes of the conventional cell.", "The remaining notes are on the crystal's structure and ground state.", "Without spin–orbit coupling, a narrow gap in r²SCAN+rVV10 of a compound of Sb, Te, Hg or Tl can be too wide as well as too narrow."], "structure": {"cell": {"a": 3.765, "b": 11.055, "c": 11.539}, "sites": [["Sb", "2a", 0, 0.083, 0], ["Sb", "2a", 0, 0.2863, 0.32], ["Sb", "2b", 0.5, 0.2232, 0.6127], ["As", "2b", 0.5, 0.4294, 0.9163], ["S", "2a", 0, 0.0628, 0.6704], ["S", "2a", 0, 0.3145, 0.8452], ["S", "2a", 0, 0.3838, 0.5119], ["S", "2b", 0.5, 0.1324, 0.4167], ["S", "2b", 0.5, 0.1967, 0.0948], ["S", "2b", 0.5, 0.4496, 0.2571]], "relaxed_in": "r²SCAN+rVV10", "starting_structure": "a calculated one from the Materials Project"}, "values": {"r²SCAN_gap_without_the_coupling_eV": 1.06, "r²SCAN_gap_with_the_coupling_eV": 1.04, "valence_top_at": "near k = (0, 0.07, 0.46)", "conduction_bottom_at": "near k = (0, 0.46, 0)", "valence_spin_splitting_meV": 4, "conduction_spin_splitting_meV": 8, "conduction_spin_splitting_coefficient_α_eV_Å": 0.19}, "ground_state": {"method": "r²SCAN+rVV10", "program": "dft", "energy_above_hull_meV_per_atom": 20, "magnetic_order": "none"}, "notes_on_the_results": {"notes": ["Without the coupling, neither edge is a threefold level that lies clear of the other bands, so no split-off energy is given.", "Spins at the valence edge: the band's two branches lie 3.6 meV apart. The edge lies 0.047 Å⁻¹ from the zone-boundary point k = (0, 0, 0.5), where time reversal makes them meet, and 4.7 meV higher than the band there. That is more than the splitting, so the edge has been moved by something else, and no Rashba coefficient describes it.", "Spins at the conduction edge: the band's two branches lie 7.7 meV apart. The edge lies 0.021 Å⁻¹ from the zone-boundary point k = (0, 0.5, 0), where time reversal makes them meet, and 2.0 meV lower than the band there. Near that point they part by 2αk, with a linear coefficient α of 0.19 eV Å across [0 0 1] and next to nothing along it. The spins turn the opposite way to k as k goes round the point, in Dresselhaus's pattern. Their component along any one axis makes up at most 60% of their squared length, with each direction of k weighted by its splitting squared."]}, "run_times": {"this_property": ["r²SCAN single point, 2 runs (20 atoms): 32 s (20 k-points) and 73 s (90 k-points) on 4 vCPUs (AMD EPYC).", "r²SCAN single point with band energies, 2 runs (20 atoms, 20 k-points): 12 s (bands at 26 k-points) and 18 s (bands at 60 k-points) on 16 vCPUs (AMD EPYC).", "r²SCAN single point with band energies (20 atoms, 20 k-points, bands at 19 k-points): 30 s on 4 vCPUs (AMD EPYC).", "r²SCAN+SOC single point with band energies (20 atoms, 20 k-points, with a search for the band edges): 15 min on 16 vCPUs (AMD EPYC).", "Together these used 4.4 vCPU-hours."]}}